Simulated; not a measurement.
{"formula": "Zn3WN4", "space_group": "Pmn2_1", "property": "Pockels effect", "method": {"name": "r²SCAN perturbation theory for χ⁽²⁾, the Raman tensors, the Born charges and the vibrations at Γ, in a clamped cell at 0 K and at low optical frequency", "program": "The DFT code, with our own scripts for combining those by Veithen, Gonze and Ghosez's formula", "known_error": "In our tests on ten bulk crystals with gaps over 1.5 eV in r²SCAN, a main entry was typically 16% from the measured one and 0.6 to 1.3 times it, but three or four times off against films of AlN and GaN, and other entries were rougher."}, "notes": ["r is in Voigt's notation, with x, y and z along a, b and c. Symmetry gives the entries that aren't listed, and all change sign in the inverted crystal.", "Each largest value is over all polarisations of the light and directions of the field. The field's sense, which isn't given, is the one that makes r positive, and its parts' signs follow that.", "A field E changes the refractive index n by −n³rE/2.", "The values leave out spin–orbit coupling.", "The remaining notes are on the crystal's structure and ground state.", "The gap in r²SCAN is typically 20 to 30% too narrow, by our tests."], "values": {"largest_r_pm_per_V": 1.83, "largest_n3r_pm_per_V": 31.1, "largest_n3r_over_the_permittivity_along_the_field_pm_per_V": 2.33, "of_the_largest_r": {"light_polarised": "along c", "field": "along c", "electrons_part_pm_per_V": 1.65, "ions_part_pm_per_V": 0.18, "clamped_permittivity_along_the_field": 13.7, "vibrations_that_give_most": [{"frequency_cm-1": 203, "part_pm_per_V": 0.17, "kinetic_energy": "85% on Zn and 13% on W"}, {"frequency_cm-1": 176, "part_pm_per_V": 0.17, "kinetic_energy": "67% on Zn and 30% on W"}, {"frequency_cm-1": 729, "part_pm_per_V": -0.11, "kinetic_energy": "92% on N"}]}, "of_the_largest_n3r_over_the_permittivity": {"light_polarised": "at θ = 27° from z and φ = 0° from x", "field": "at θ = 57° from z and φ = 180° from x", "refractive_index": 2.558, "r_pm_per_V": 1.73, "electrons_part_pm_per_V": 1.32, "ions_part_pm_per_V": 0.4, "clamped_permittivity_along_the_field": 12.4, "vibrations_that_give_most": [{"frequency_cm-1": 219, "part_pm_per_V": 0.13, "kinetic_energy": "77% on Zn and 21% on W"}, {"frequency_cm-1": 694, "part_pm_per_V": 0.11, "kinetic_energy": "91% on N"}]}, "r_pm_per_V": {"r33": 1.83, "r51": -1.64, "r13": -1.55, "r23": -1.41, "r42": -1.34}, "electrons_parts_pm_per_V": {"r33": 1.65, "r51": -1.09, "r13": -1.15, "r23": -1.21, "r42": -1.12}, "ions_parts_pm_per_V": {"r33": 0.18, "r51": -0.54, "r13": -0.4, "r23": -0.2, "r42": -0.21}, "refractive_indices_for_light_polarised": {"along a": 2.505, "along b": 2.477, "along c": 2.572}}, "structure": {"cell": {"a": 6.514, "b": 5.635, "c": 5.308}, "sites": [["Zn", "2a", 0, 0.1676, 0], ["Zn", "4b", 0.2486, 0.3324, 0.4992], ["W", "2a", 0, 0.83, 0.4999], ["N", "2a", 0, 0.1433, 0.6162], ["N", "2a", 0, 0.8292, 0.1496], ["N", "4b", 0.2366, 0.6735, 0.6158]], "relaxed_in": "r²SCAN", "starting_structure": "a calculated one from the Materials Project"}, "ground_state": {"method": "r²SCAN", "program": "dft", "energy_above_hull_meV_per_atom": 0, "magnetic_order": "none"}, "notes_on_the_results": {"notes": ["The electrons' response keeps r²SCAN's own gap, which is about 3.1 eV on its k-mesh, though a mesh can miss the band edges. The cell is clamped, as above its acoustic resonances, so the part that a piezoelectric strain adds is left out.", "The product n³r is largest for about the same light and field as r."]}, "run_times": {"this_property": ["r²SCAN DFPT Raman tensors and χ⁽²⁾ with their ground state (16 atoms, 3×3×3 k-mesh, 6×6×6 k-mesh for the field's response in a reduced basis): 9.3 min on 16 vCPUs (Intel Xeon).", "r²SCAN DFPT Γ-point phonons, permittivity and Born charges with their ground state (16 atoms, 48 k-points, 288-point k-mesh for the field's response in a reduced basis): 4.0 min on 16 vCPUs (AMD EPYC).", "Together these used 3.5 vCPU-hours."]}}